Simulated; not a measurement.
{"formula": "CaMg2CrN4", "space_group": "Pmn2_1", "property": "elastic stiffness", "method": {"name": "r²SCAN, from the stresses under strains of about 1% with the atoms relaxed, at 0 K", "program": "dft", "known_error": "In our tests of r²SCAN on semiconductors and insulators without moments, the bulk modulus was typically 6% from the measured one (167 crystals), and the shear modulus 4%, mostly too high (57)."}, "notes": ["The constants are the independent ones, in Voigt's notation, with x along a and y in the plane of a and b.", "The first three moduli are a polycrystal's, as Hill's means of Reuss's and Voigt's bounds, and they give the sound speeds and the Debye temperature. The hydrostatic bulk modulus is a single crystal's, in the limit of zero pressure. The minimum conductivity is Cahill's estimate of what vibrations alone would carry in the same solid fully disordered, at high temperature, and isn't the crystal's.", "An elastically stable crystal can still have unstable vibrations.", "The remaining notes are on the crystal's structure and ground state.", "The gap in r²SCAN is typically 20 to 30% too narrow, by our tests."], "values": {"bulk_modulus_GPa": 120, "shear_modulus_GPa": 49.5, "young_modulus_GPa": 131, "poisson_ratio": 0.32, "elastically_stable": true, "elastic_constants_GPa": {"C11": 194, "C12": 122, "C13": 100, "C22": 164, "C23": 68.8, "C33": 171, "C44": 46.1, "C55": 72.6, "C66": 65.4}, "density_g_per_cm3": 3.13, "hydrostatic_bulk_modulus_GPa": 118, "bulk_modulus_bounds_GPa": [118, 123], "shear_modulus_bounds_GPa": [46.3, 52.7], "universal_anisotropy_index": 0.74, "bulk_over_shear_modulus": 2.43, "young_moduli_along_x_y_z_GPa": [86.3, 87.0, 119], "linear_compressibilities_along_x_y_z_per_TPa": [0.67, 3.99, 3.84], "longitudinal_sound_speed_km_per_s": 7.72, "transverse_sound_speed_km_per_s": 3.98, "mean_sound_speed_km_per_s": 4.45, "debye_temperature_K": 563, "minimum_lattice_thermal_conductivity_W_per_m_K": 1.6}, "structure": {"cell": {"a": 7.018, "b": 5.681, "c": 5.235}, "sites": [["Ca", "2a", 0, 0.1529, 0], ["Mg", "4b", 0.2442, 0.3312, 0.4818], ["Cr", "2a", 0, 0.8096, 0.4691], ["N", "2a", 0, 0.1183, 0.5249], ["N", "2a", 0, 0.7686, 0.1426], ["N", "4b", 0.202, 0.6775, 0.5906]], "relaxed_in": "r²SCAN", "starting_structure": "a calculated one from the Alexandria database"}, "ground_state": {"method": "r²SCAN", "program": "dft", "energy_above_hull_meV_per_atom": 24, "magnetic_order": "none"}, "run_times": {"this_property": ["r²SCAN relaxation in a fixed cell for the elastic constants, 7 runs (16 atoms, 96 k-points): from 11 s (3 steps) to 27 s (5 steps) on 16 vCPUs, summing to 2.1 min."]}}